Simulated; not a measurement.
{"formula": "Cs6SI4", "space_group": "R-3c", "property": "Bader charges", "method": {"name": "r²SCAN+rVV10, with Bader's analysis of the density", "program": "our DFT code", "known_error": "In our tests on over 100 crystals, our DFT code's and VASP's mean charges of an element differed by 0.01 e in the median, and by about 0.3 e at most, in perchlorates, where our DFT code's match a calculation with all the electrons."}, "notes": ["A Bader charge is not an oxidation state: in a salt it's usually smaller, and in an alloy it also counts how the atoms share the space.", "Our own script averages the atoms' charges, and gives any maximum of the density on a bond between two like atoms of a non-metal or metalloid to those atoms.", "The values leave out spin–orbit coupling.", "The remaining notes are on the crystal's structure and ground state.", "The gap in r²SCAN+rVV10 is typically 20 to 30% too narrow, by our tests."], "values": {"mean_charges_e": {"Cs": 0.79, "S": -1.45, "I": -0.82}, "mean_basin_volumes_Å3": {"Cs": 41.6, "S": 39.0, "I": 62.2}}, "structure": {"cell": {"a": 14.526, "c": 18.663}, "sites": [["Cs", "36f", 0.0317, 0.1965, 0.3973], ["S", "6b", 0, 0, 0], ["I", "6a", 0, 0, 0.25], ["I", "18e", 0.3813, 0, 0.25]], "relaxed_in": "r²SCAN+rVV10", "starting_structure": "a calculated one from the Alexandria database"}, "ground_state": {"method": "r²SCAN+rVV10", "program": "our DFT code", "energy_above_hull_meV_per_atom": 40, "magnetic_order": "none"}, "notes_on_the_results": {"notes": ["The basins leave out 5% of the cell, where the density is under 0.001 electrons per bohr³."]}, "run_times": {"this_property": ["Our DFT code, r²SCAN+rVV10 single point with Bader charges (22 atoms, 50 k-points): 29 s on 16 vCPUs (Intel Xeon)."]}}